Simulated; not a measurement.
{"formula": "Mg2HfIr3", "space_group": "Cmmm", "property": "orbital make-up of the electronic states", "method": {"name": "r²SCAN, with Löwdin's projections of the states", "program": "our DFT code", "known_error": "In our tests on 61 crystals, our DFT code and VASP agreed within 0.05 eV on a centre and 1 point on a share nine times in ten, but another choice of orbitals often changes a share by 10 to 60% of itself, and typically moves a centre by 0.1 eV, or by 0.3 for an early metal's d and 0.7 for a metal's p."}, "notes": ["Our DFT code projects the states on free atoms' orbitals, made orthogonal by Löwdin's method, and our own script averages over energy, so counts and shares are approximate.", "A shell's centre is the mean energy of the middle 80% of its filled states, over all its element's atoms, and its marks are the means around their 10% and 90% points. Its count includes its share of the bonds, so a formally empty shell has one too.", "Energies are from the Fermi level, and states are counted down to −12 eV, or −17 for Hf 5d. A shell may have gaps between its marks, so its centre is a mean and needn't be a level. Weight in a distant band can pull a mark far out, and the centre too.", "Densities of states are of both spins, and are converged to about 5%, except beside narrow peaks and in dips. Those at the Fermi level are averaged over about 0.1 eV, so beside a steep edge they take in its tail.", "These states are calculated without spin–orbit coupling, which would split Hf 5d and Ir 5d."], "caution": "Some of these results are doubtful; see the notes after them.", "values": {"filled_shells": {"Hf 5d": {"electrons_per_atom": 3.1, "centre_eV": -3.21, "lower_mark_eV": -5.0, "upper_mark_eV": -0.9}, "Ir 5d": {"electrons_per_atom": 8.3, "centre_eV": -2.56, "lower_mark_eV": -4.4, "upper_mark_eV": -1.0}}, "states_at_the_fermi_level_per_eV_per_atom": 0.26, "mean_states_per_eV_per_atom_in_ranges_from_the_fermi_level": {"−1.5 to 0 eV": 0.79, "−0.3 to 0 eV": 0.32, "0 to 0.3 eV": 0.22, "0 to 1.5 eV": 0.26}, "shares_at_the_fermi_level_percent": {"Ir 5d": 45, "Hf 5d": 15, "the rest": 40}, "states_at_the_fermi_level_per_eV_per_atom_of_its_element": {"Hf 5d": 0.23, "Ir 5d": 0.23}}, "structure": {"cell": {"a": 4.471, "b": 13.388, "c": 6.245}, "sites": [["Mg", "2a", 0, 0, 0], ["Mg", "2d", 0, 0, 0.5], ["Mg", "4i", 0, 0.3323, 0], ["Hf", "4j", 0, 0.3377, 0.5], ["Ir", "4l", 0, 0.5, 0.2434], ["Ir", "8n", 0, 0.1672, 0.2476]], "relaxed_in": "r²SCAN", "starting_structure": "a calculated one from the Alexandria database"}, "ground_state": {"method": "r²SCAN", "program": "our DFT code", "energy_above_hull_meV_per_atom": 0, "magnetic_order": "none"}, "notes_on_the_results": {"notes": ["Within 1.5 eV of the Fermi level the density of states, per eV and atom and averaged over about 0.1 eV, is highest (1.66) at the lower end of that range. Within 1.5 eV of the Fermi level it is lowest (0.13) at +0.65 eV.", "The rest of the states lies in shells that aren't named, such as most elements' outer s, or in no orbital, as between the atoms. At the Fermi level it is so large that the named shells are a poor description. Most metals' empty p shells aren't projected on, so their neighbours' counts and shares take in part of that weight."]}, "run_times": {"this_property": ["Our DFT code, r²SCAN single point with density of states (12 atoms, 486 k-points, 2,816-point k-mesh for the density of states): 51 s on 16 vCPUs (AMD EPYC)."]}}